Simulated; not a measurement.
{"formula": "Ba2MgAg3Ga4", "space_group": "P-4m2", "property": "Bader charges", "method": {"name": "r²SCAN, with Bader's analysis of the density", "program": "our DFT code", "known_error": "In our tests on over 100 crystals, our DFT code's and VASP's mean charges of an element differed by 0.01 e in the median, and by about 0.3 e at most, in perchlorates, where our DFT code's match a calculation with all the electrons."}, "notes": ["Sites are numbered by element in the order of the structure's list, and are given only where an element's atoms differ by 0.05 e or more.", "A Bader charge is not an oxidation state: in a salt it's usually smaller, and in an alloy it also counts how the atoms share the space.", "Our own script averages the atoms' charges, and gives any maximum of the density on a bond between two like atoms of a non-metal or metalloid to those atoms.", "Electrons between the atoms, as in an electride, count as an atom's unless the density has a maximum there."], "values": {"mean_charges_e": {"Ba": 1.25, "Mg": 1.37, "Ag": -0.68, "Ga": -0.46}, "charges_of_unlike_sites_e": {"Ag1": -0.72, "Ag2": -0.66, "Ga1": -0.04, "Ga2": -0.03, "Ga3": -0.88}, "mean_basin_volumes_Å3": {"Ba": 27.2, "Mg": 8.6, "Ag": 25.6, "Ga": 25.0}}, "structure": {"cell": {"a": 4.66, "c": 11.047}, "sites": [["Ba", "2g", 0, 0.5, 0.2566], ["Mg", "1a", 0, 0, 0], ["Ag", "1b", 0.5, 0.5, 0], ["Ag", "2g", 0, 0.5, 0.6235], ["Ga", "1c", 0.5, 0.5, 0.5], ["Ga", "1d", 0, 0, 0.5], ["Ga", "2g", 0, 0.5, 0.8676]], "relaxed_in": "r²SCAN", "starting_structure": "a calculated one from the Alexandria database"}, "ground_state": {"method": "r²SCAN", "program": "our DFT code", "energy_above_hull_meV_per_atom": 101, "magnetic_order": "none"}, "run_times": {"this_property": ["Our DFT code, r²SCAN single point with Bader charges (10 atoms, 384 k-points): 45 s on 4 vCPUs (AMD EPYC)."]}}